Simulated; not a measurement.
{"material": "amorphous Ga₂O₃", "defect": "H in place of O", "method": "These results are calculated by density functional theory, in the hybrid HSE06 unless a key names another functional. The film is modelled by 6 periodic cells, with no surface, which were chosen from 8 for a low energy and a wide gap. First the learned potential PET-MAD-S 1.6 quenched them from the melt at about 50 K/ps, with springs to keep hot anions from pairing. r²SCAN then aged each by keeping whichever of over 100 local disturbances lowered it, and r²SCAN+rVV10 relaxed it to zero stress. Plain r²SCAN then relaxed its atoms once more. Each site is a random O atom of a cell. The film only relaxes about the defect, and isn't melted or annealed with it, so an impurity that was there during growth may be bonded otherwise. Our plane-wave PAW DFT code relaxed each charge at fixed volume and spin, first in r²SCAN (500 eV) from distorted starts and from the neighbouring charges' structures, and then in HSE06 (450 eV) from the best of those, at the k-point (¼, ¼, ¼), with Γ too for the band edges. Spin–orbit coupling and zero-point motion are left out. Charged cells have Kumagai and Oba's correction, and vertical levels that of Gake et al., both in our own code, with the film's dielectric constants from perturbation theory in r²SCAN, at Γ in one to three of its cells.", "known_error": "In our tests, mostly on vacancies, H and main-group guests in oxides and nitrides, a site's thermodynamic level in HSE06 moved by 0.05 eV in VASP at the same structures (root mean square), by 0.2 in a cell four times as large, and by 0.2 with 60% more starts, which moved a mean of six sites by 0.1. Most hardly moved, and a few by 1 eV or more. Those starts moved HSE06's vertical levels by 0.4 eV, and formation energies in both HSE06 and r²SCAN by 0.2, apart from two sites in Si₃N₄. Where we compared them, HSE06's gaps of such cells lay from about 1.5 eV under measured ones (SiO₂ and AlN) to about 1 over (Nb₂O₅), so whether a level near an edge is in a real film's gap isn't settled.", "check_against_measurements": "In HSE06, eleven vertical levels in amorphous oxides were 0.9 eV from measured absorption, photoemission and detrapping energies (root mean square), which misses our bar of 0.6, though an absorption also has the attraction that these leave out. The error in a change was 1.2 eV, against 2.1 for predicting none. HSE06's thermodynamic levels in two silicate glasses failed against redox potentials in melts: under 80% of pairs were in order, and changes were worse than predicting none. A melt compensates each charge and these cells don't, and the errors follow the defect's charge, by about 1 eV for each unit.", "definitions": "A level is the Fermi level at which two relaxed charges are equal in energy, whatever barrier lies between them. A vertical level keeps the atoms of its first charge, and has no attraction between electron and hole. Each method's edges are its own highest filled and lowest empty levels of the same cell with nothing added. They can be tail states, and they and the film's own traps can lie on the miscoordinated atoms that a fast quench leaves. U is the level at which a charge gains an electron less that at which it loses one. It is given only at sites where every carrier is on or beside the defect, so its mean needn't be the difference of the mean levels. A carrier counts as spread if under about half of it lies in a sphere of 15 atoms' volume. So small a cell can't hold a shallow, hydrogen-like state. A state with no unpaired electron is spin-restricted. Each method has its own state of each charge, which is the lowest that it found, except that one with a spread carrier has to be 0.7 eV lower to count, and one with a carrier trapped elsewhere 0.5 eV. Charges that weren't tried can be lower, as the film itself can trap further carriers. A bond is any contact within 0.45 Å of the covalent radii's sum that no third atom bridges at over 80°. Formation energies have the Fermi level at the method's own valence edge, and exchange atoms with H₂ molecules and O₂ molecules. They leave out what the glass itself gained, where undoing the defect shows a gain.", "charges_tried": ["+1", "0", "−1"], "sites": 6, "levels": [{"charges": "+1/0", "above_valence_edge_in_hse06_ev": {"mean": 4.33, "standard_deviation": 0.07, "sites": 4}, "below_conduction_edge_in_hse06_ev": {"mean": -0.57, "standard_deviation": 0.1, "sites": 4}, "above_valence_edge_by_site_in_hse06_ev": [4.31, null, 4.38, 4.24, null, 4.38], "above_valence_edge_in_r2scan_ev": {"mean": 3.38, "standard_deviation": 0.05, "sites": 4}, "notes_on_hse06": ["At 4 of the 6 sites it lies above the conduction edge, so charge 0 is at best metastable.", "At 3 of the 6 sites the spin changes on the atoms beside the H, and hardly on the H itself.", "At 2 of the 6 sites there is no value, as a carrier is spread over the cell at charge 0."]}, {"charges": "0/−1", "above_valence_edge_in_hse06_ev": {"mean": 3.24, "standard_deviation": 0.3, "sites": 4}, "below_conduction_edge_in_hse06_ev": {"mean": 0.52, "standard_deviation": 0.26, "sites": 4}, "above_valence_edge_by_site_in_hse06_ev": [3.35, null, 3.54, 3.22, null, 2.83], "above_valence_edge_in_r2scan_ev": {"mean": 2.42, "standard_deviation": 0.34, "sites": 4}, "notes_on_hse06": ["At 3 of the 6 sites the spin changes on the atoms beside the H, and hardly on the H itself.", "At 2 of the 6 sites neither charge is the lowest anywhere in the gap.", "At 1 of the 6 sites there is no value, as a carrier is spread over the cell at charge 0.", "At 1 of the 6 sites there is no value, as a carrier is spread over the cell at charge 0 and −1."]}, {"charges": "+1/−1", "above_valence_edge_in_hse06_ev": {"mean": 3.76, "standard_deviation": 0.14, "sites": 5}, "below_conduction_edge_in_hse06_ev": {"mean": -0.01, "standard_deviation": 0.11, "sites": 5}, "above_valence_edge_by_site_in_hse06_ev": [3.83, 3.65, 3.96, 3.73, null, 3.61], "above_valence_edge_in_r2scan_ev": {"mean": 2.86, "standard_deviation": 0.16, "sites": 5}, "notes_on_hse06": ["At 2 of the 6 sites it lies above the conduction edge, so charge −1 is at best metastable.", "At 1 of the 6 sites there is no value, as a carrier is spread over the cell at charge −1."]}], "vertical_levels": [{"from_charge": "0", "to_charge": "+1", "above_valence_edge_in_hse06_ev": {"mean": 2.33, "standard_deviation": 0.27, "sites": 4}, "below_conduction_edge_in_hse06_ev": {"mean": 1.43, "standard_deviation": 0.2, "sites": 4}, "above_valence_edge_by_site_in_hse06_ev": [2.5, null, 2.56, 1.97, null, 2.29], "notes_on_hse06": ["At 2 of the 6 sites there is no value, as a carrier lay away from the defect, the orbital nearest the gap wasn't the defect's, the changed state wasn't found on it, or a calculation failed. The mean leaves such sites out."]}, {"from_charge": "0", "to_charge": "−1", "above_valence_edge_in_hse06_ev": {"mean": 4.59, "sites": 1}, "below_conduction_edge_in_hse06_ev": {"mean": -0.92, "sites": 1}, "above_valence_edge_by_site_in_hse06_ev": [null, null, null, 4.59, null, null], "notes_on_hse06": ["At 5 of the 6 sites there is no value, as a carrier lay away from the defect, the orbital nearest the gap wasn't the defect's, the changed state wasn't found on it, or a calculation failed. The mean leaves such sites out.", "At 1 of the 6 sites it lies within the conduction band."]}, {"from_charge": "−1", "to_charge": "0", "above_valence_edge_in_hse06_ev": {"mean": 1.58, "standard_deviation": 0.49, "sites": 4}, "below_conduction_edge_in_hse06_ev": {"mean": 2.18, "standard_deviation": 0.43, "sites": 4}, "above_valence_edge_by_site_in_hse06_ev": [1.88, null, 1.97, 1.57, null, 0.89], "notes_on_hse06": ["At 2 of the 6 sites there is no value, as a carrier lay away from the defect, the orbital nearest the gap wasn't the defect's, the changed state wasn't found on it, or a calculation failed. The mean leaves such sites out."]}], "u_by_charge_in_hse06_ev": {"0": {"mean": -1.09, "standard_deviation": 0.32, "sites": 4}}, "states_in_hse06": [{"charge": "+1", "sites_where_it_is_the_lowest_of_the_charges_tried_somewhere_in_the_gap": 6, "sites_by_unpaired_electrons": {"0": 6}, "bonds_of_the_added_H": {"Ga": {"mean_number": 1.8, "mean_length_angstrom": 1.72}}, "formation_energy_in_hse06_ev": {"mean": 0.61, "standard_deviation": 0.46, "sites": 6}, "formation_energy_in_r2scan_ev": {"mean": 1.64, "standard_deviation": 0.42, "sites": 6}}, {"charge": "0", "sites_by_where_its_carriers_lie": {"on or beside the defect": 4, "some spread over the cell": 2}, "sites_where_it_is_the_lowest_of_the_charges_tried_somewhere_in_the_gap": 0, "sites_by_unpaired_electrons": {"1": 4}, "sites_by_element_with_most_spin": {"Ga": 4}, "spin_on_the_added_H_where_the_state_has_unpaired_electrons": {"mean": 0.13, "standard_deviation": 0.02, "sites": 4}, "bonds_of_the_added_H": {"Ga": {"mean_number": 1.5, "mean_length_angstrom": 1.7}}, "formation_energy_in_hse06_ev": {"mean": 5.19, "standard_deviation": 0.26, "sites": 4}, "formation_energy_in_r2scan_ev": {"mean": 5.26, "standard_deviation": 0.24, "sites": 4}}, {"charge": "−1", "sites_by_where_its_carriers_lie": {"on or beside the defect": 5, "some spread over the cell": 1}, "sites_where_it_is_the_lowest_of_the_charges_tried_somewhere_in_the_gap": 3, "sites_by_unpaired_electrons": {"0": 5}, "bonds_of_the_added_H": {"Ga": {"mean_number": 1.0, "mean_length_angstrom": 1.54}}, "formation_energy_in_hse06_ev": {"mean": 8.26, "standard_deviation": 0.55, "sites": 5}, "formation_energy_in_r2scan_ev": {"mean": 7.49, "standard_deviation": 0.59, "sites": 5}}], "film": {"cells": 6, "atoms_in_a_cell": {"Ga": 42, "O": 63}, "atoms_of_all_its_cells_by_number_of_bonds_in_r2scan": {"Ga": {"4": 111, "5": 120, "6": 21}, "O": {"2": 10, "3": 322, "4": 46}}, "density_in_r2scan_rvv10_g_per_cm3": 5.35, "static_dielectric_constant_in_r2scan": 11.3, "electronic_dielectric_constant_in_r2scan": 3.55, "gap_in_hse06_ev": 3.75, "gap_in_r2scan_ev": 2.55, "cells_found_to_trap_one_hole_stably_with_nothing_added_in_hse06": "6 of 6", "level_of_that_hole_above_valence_edge_in_hse06_ev": {"mean": 0.84, "standard_deviation": 0.19, "sites": 6}, "cells_found_to_trap_one_electron_stably_with_nothing_added_in_hse06": "0 of 6"}, "run_times": ["a batch of r²SCAN relaxations in our DFT code, 82 runs (105 atoms): 14 to 1,116 s each on 16 vCPUs (AMD EPYC).", "a batch of r²SCAN single points in our DFT code, 6 runs (105 atoms): 9 to 13 s each on 16 vCPUs (AMD EPYC).", "a batch of HSE06 relaxations in our DFT code, 32 runs (2 to 105 atoms): 13 to 1,033 s each on 16 vCPUs (AMD EPYC).", "a batch of HSE06 single points in our DFT code, 11 runs (105 atoms): 29 to 409 s each on 16 vCPUs (AMD EPYC)."]}